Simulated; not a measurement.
{"formula": "Mg2Cd3Se5", "space_group": "I-4m2", "property": "point defect", "of": {"defect": "Cd vacancy", "site": ["Cd", "4e", 0, 0, 0.1984]}, "method": {"name": "r²SCAN+rVV10 supercell at one k-point, searched from several starting structures in PBEsol, corrected for its size, and set against HSE06's band edges", "program": "VASP 6.6.1, with our DFT code for the band edges and the permittivity, and pydefect 0.10.1 for the correction", "known_error": "This sort of defect wasn't checked systematically, but donors' levels deeper than 0.1 eV were 0.4 eV from measured ones on average, and anion vacancies' 0.6 eV, and localised holes were up to 0.8 eV too deep; formation energies were 0.5 eV off for Schottky and Frenkel pairs, nearly all in halides, and a like calculation of neutral oxygen vacancies was 0.8 eV off."}, "notes": ["Charges from +4 to −2 were calculated, in a supercell of 50 atoms whose images lie 9.6 Å apart. There, at one mean-value k-point, away from Γ, VASP relaxed 39 defect structures with PBEsol, and then, with r²SCAN+rVV10, the best at each charge that the defect held. A relaxation stops, often at its first step in the second functional, once it is predicted to gain under 4 meV more in the first or 8 meV in the second, and that gain is counted. One that runs out of steps may have up to 50 meV left. The size correction (after Kumagai and Oba) uses a static permittivity of 8.2 to 8.4 by axis. Of two sites it is on the one that is lowest at a charge of −2, by 0.16 eV in PBEsol. Its other charges were started only there, and on another site its levels may differ.", "At a charge of 0 or above, the vacancy's holes can bond the anions around it in many ways. So further starting structures brought those anions together, or moved one towards the empty site. The most promising new structures, if any, were also relaxed in r²SCAN+rVV10, and count where it finds them clearly lower. A still lower one isn't ruled out.", "The remaining notes are on the crystal's structure and ground state.", "The gap in r²SCAN+rVV10 is typically 20 to 30% too narrow, by our tests."], "caution": "Some of these results are doubtful; see the notes after them.", "structure": {"cell": {"a": 4.272, "c": 30.034}, "sites": [["Mg", "4e", 0, 0, 0.4008], ["Cd", "2a", 0, 0, 0], ["Cd", "4e", 0, 0, 0.1984], ["Se", "2c", 0, 0.5, 0.25], ["Se", "4f", 0, 0.5, 0.0518], ["Se", "4f", 0, 0.5, 0.6466]], "relaxed_in": "r²SCAN+rVV10", "starting_structure": "a calculated one, made by putting other elements into a structure from the Materials Project or the Crystallography Open Database and relaxing it with the learned potential PET-OMat"}, "values": {"host_band_gap_eV": 2.25, "stable_charges": [2, -1, -2], "transition_levels": [{"charges": "+2/-1", "above_valence_band_eV": null, "below_conduction_band_eV": null}, {"charges": "-1/-2", "above_valence_band_eV": 1.29, "below_conduction_band_eV": 0.96, "kind": "hole localised at the defect"}], "formation_energy_with_fermi_level_at_valence_band_top_eV": {"+4": 2.01, "+3": 1.41, "+2": 1.24, "0": 2.56, "-1": 3.0, "-2": 4.29}, "formation_energy_with_fermi_level_in_mid_gap_eV": 1.87, "growth_for_these_energies": {"favours_the_defect": "most", "chemical_potentials_from_elements_at_0_K_eV": {"Cd": -1.39}, "in_equilibrium_with": ["the phases into which the crystal would decompose, in its place", "solid CdSe from the Materials Project", "solid MgSe from the Materials Project", "solid MgSe₂ from the Materials Project"]}, "opposite_growth": {"chemical_potentials_from_elements_at_0_K_eV": {"Cd": 0.0}, "in_equilibrium_with": ["the phases into which the crystal would decompose, in its place", "elemental Cd"], "adds_to_formation_energy_eV": 1.39}, "unpaired_electrons": {"+2": 0, "-1": 1, "-2": 0}, "capture_of_a_carrier": {"charge_before": -1, "captures": "electron", "zero_phonon_line_eV": 0.96, "relaxation_energy_eV": 0.46, "mean_phonon_energy_meV": 23, "huang_rhys_factor": 20.2, "classical_barrier_to_nonradiative_capture_eV": 0.14, "emission_peak_if_radiative_eV": 0.5, "emission_width_at_300_K_eV": 0.38}}, "ground_state": {"method": "r²SCAN+rVV10", "program": "our DFT code", "energy_above_hull_meV_per_atom": 12, "magnetic_order": "none"}, "notes_on_the_results": {"notes": ["Aligned by the mean electrostatic potential, HSE06's valence-band top lies 0.30 eV below r²SCAN+rVV10's, and its conduction-band bottom 0.19 eV above r²SCAN+rVV10's, whose gap is 1.77 eV with the supercell's settings. Unless it is said below, a deep level stays put while those edges move, so its depth changes by that edge's shift.", "The level (+2/−1) isn't settled, since if the localised hole comes out too deep, it comes out too near the valence band. The crossing (+2/−2) doesn't depend on that, and lies 0.76 eV above the valence-band top. At the level (−1/−2) the hole is localised on a single Se (one with 1 Cd and 2 Mg neighbours). Its energy is taken from the orbital that it empties, in the distorted cell with that orbital filled, since r²SCAN would spread it out, and moves with the valence-band top from r²SCAN to HSE06.", "At a charge of −2, its 4 nearest Se (at first 2.64 Å away) move about 0.25 Å inwards. At a charge of +2, one Se atom nearby moves 3.3 Å, into the empty site, and then has 3 Se at 2.57 to 2.61 Å. At a charge of −1 the defect has the localised hole. 74% of its orbital is on one Se. The Se's 2 bonds to Mg, of 2.51 Å, lengthen by 0.10 Å, and its bond to Cd, of 2.59 Å, lengthens by 0.12 Å. The Se moves 0.42 Å relative to those neighbours.", "At a charge of 0 it or the atoms near it can rearrange, but the best such structure that was found misses being stable by 0.15 eV where it comes nearest: its 4 nearest Se (at first 2.64 Å away) move by 0.2 to 0.7 Å inwards, and two Se have formed a bond of 2.41 Å.", "These energies put the crystal 12 meV per atom above its competing phases of other formulas, which is within the functional's error, so it is taken as level with them, which narrows the chemical potentials' range or fixes them.", "At a charge of −1 the defect can capture an electron from the conduction-band bottom, which frees 0.96 eV. The atoms then move, by 5.7 amu^½ Å in mass-weighted distance, and give 0.46 eV to phonons, so the emission peaks at 0.50 eV. Of that relaxation, 0.09 eV is the correction for the cell's size, mostly for the ions' polarisation beyond it. The motion and its forces are only those within the cell. By the forces that set off that motion, the phonons' mean energy is 23 meV, and so the Huang–Rhys factor is 20. That makes the band 0.24 eV wide at half its height in the cold, and 0.38 eV at 300 K. The two states' parabolas cross 0.14 eV up, which is the classical barrier to capture without light. Any error in HSE06's gap passes into these energies. Stiff modes rule the phonons' mean energy, so the Huang–Rhys factor is a lower bound. In our tests in GaN, this method's emission peaks were 0.15 to 0.9 eV too low.", "These numbers aren't settled, and are only for information. Counted from the valence-band top, the runs put the level (+2/−1) at 0.58 eV.", "With the Fermi level less than 0.11 eV below the conduction-band bottom its energy is below zero, so it would form until it had pushed the Fermi level back.", "The size correction reaches 2.2 eV, so the energy at a charge of +4 is less sure. At a charge of +2 it has in effect become Se on Cd's site beside a vacancy of Se. No barrier to that change was calculated, so a plain vacancy may persist, with other levels. Only the nearest neighbours are listed, so longer bonds may be left out."]}, "run_times": {"this_property": ["Our DFT code, r²SCAN single point, 2 runs (10 atoms): 13 s (49 k-points) and 19 s (144 k-points) on 4 vCPUs (AMD EPYC).", "Our DFT code, r²SCAN single point with band energies, 2 runs (10 atoms, 49 k-points): 12 s (bands at 3 k-points) and 20 s (bands at 33 k-points) on 4 vCPUs (AMD EPYC).", "Our DFT code, HSE06 single point (10 atoms, 49 k-points): 53 s on 16 vCPUs (AMD EPYC).", "Our DFT code, r²SCAN single point with band energies (10 atoms, 81 k-points, bands at 4 k-points): 10 s on 4 vCPUs (Intel Xeon 6975P-C).", "Our DFT code, r²SCAN DFPT Γ-point phonons, permittivity and Born charges with their ground state (10 atoms, 81 k-points, further k-points of its own for the field's response): 3.2 min on 4 vCPUs (Intel Xeon 6975P-C).", "pydefect, finite-size charge corrections, 44 runs: 2 to 5 s each on 4 vCPUs, summing to 1.7 min.", "Its runs, timed or not, include those on the perfect crystal, and any on an element, but not those behind its hull of competing phases."]}}